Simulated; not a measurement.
{"formula": "Ti4MnCo", "space_group": "P4/mmm", "property": "orbital make-up of the electronic states", "method": {"name": "r²SCAN, with Löwdin's projections of the states", "program": "our DFT code", "known_error": "In our tests on 61 crystals, our DFT code and VASP agreed within 0.05 eV on a centre and 1 point on a share nine times in ten, but another choice of orbitals often changes a share by 10 to 60% of itself, and typically moves a centre by 0.1 eV, or by 0.3 for an early metal's d and 0.7 for a metal's p."}, "notes": ["Our DFT code projects the states on free atoms' orbitals, made orthogonal by Löwdin's method, and our own script averages over energy, so counts and shares are approximate.", "A shell's centre is the mean energy of the middle 80% of its filled states, over all its element's atoms, and its marks are the means around their 10% and 90% points. Its count includes its share of the bonds, so a formally empty shell has one too.", "Energies are from the Fermi level, and states are counted down to −12 eV, or −17 for Ti 3d. A shell may have gaps between its marks, so its centre is a mean and needn't be a level. Weight in a distant band can pull a mark far out, and the centre too.", "Densities of states are of both spins, and are converged to about 5%, except beside narrow peaks and in dips. Those at the Fermi level are averaged over about 0.1 eV, so beside a steep edge they take in its tail.", "The rest of the states lies in shells that aren't named, such as most elements' outer s, or in no orbital, as between the atoms. Most metals' empty p shells aren't projected on, so their neighbours' counts and shares take in part of that weight.", "The remaining notes are on the crystal's structure and ground state.", "r²SCAN puts the magnetic metals Cr, Fe and Co too low in energy beside many of their compounds, so one that has been made can seem unstable, most of all where that element is among its competing phases.", "r²SCAN can give a metal moments that are too large, or that the real one lacks, and can choose the wrong order."], "caution": "The crystal's structure or ground state is in some doubt; see the notes after the results.", "values": {"filled_shells": {"Ti 3d": {"electrons_per_atom": 3.0, "centre_eV": -1.4, "lower_mark_eV": -3.3, "upper_mark_eV": -0.3}, "Mn 3d": {"electrons_per_atom": 5.6, "centre_eV": -2.63, "lower_mark_eV": -3.7, "upper_mark_eV": -0.9}, "Co 3d": {"electrons_per_atom": 7.8, "centre_eV": -2.4, "lower_mark_eV": -3.6, "upper_mark_eV": -1.2}}, "states_at_the_fermi_level_per_eV_per_atom": 0.92, "mean_states_per_eV_per_atom_in_ranges_from_the_fermi_level": {"−1.5 to 0 eV": 1.2, "−0.3 to 0 eV": 0.95, "0 to 0.3 eV": 0.89, "0 to 1.5 eV": 1.13}, "shares_at_the_fermi_level_percent": {"Ti 3d": 67, "Mn 3d": 11, "Co 3d": 6, "the rest": 16}, "states_at_the_fermi_level_per_eV_per_atom_of_its_element": {"Ti 3d": 0.92, "Mn 3d": 0.62, "Co 3d": 0.32}}, "structure": {"cell": {"a": 2.952, "c": 10.587}, "sites": [["Ti", "2g", 0, 0, 0.357], ["Ti", "2h", 0.5, 0.5, 0.1744], ["Mn", "1a", 0, 0, 0], ["Co", "1d", 0.5, 0.5, 0.5]], "relaxed_in": "r²SCAN", "starting_structure": "a calculated one from the Alexandria database"}, "ground_state": {"method": "r²SCAN", "program": "our DFT code", "energy_above_hull_meV_per_atom": 62, "magnetic_order": "ferromagnetic", "kind_of_order_is_decided_in_this_method": false}, "notes_on_the_results": {"notes": ["Within 1.5 eV of the Fermi level the density of states, per eV and atom and averaged over about 0.1 eV, is highest (1.85) at −0.65 eV. Within 1.5 eV of the Fermi level it is lowest (0.80) at +0.30 eV.", "The remaining notes are on the crystal's structure and ground state.", "The magnetic order is undecided, since the lowest states are too close to rank with confidence."]}, "run_times": {"this_property": ["Our DFT code, r²SCAN single point with density of states (6 atoms, 576 k-points, 3,388-point k-mesh for the density of states, spin-polarised): 26 s on 16 vCPUs (AMD EPYC)."]}}